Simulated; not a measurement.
{"material": "amorphous Ge₂₃Te₆₀Se₁₇", "family": "selector and phase-change alloys", "design": {"base": "Te", "second": "Ge", "second_percent": 23, "third": "Se", "third_percent": 17, "fourth": null, "fourth_percent": 0}, "nominal_atomic_percent": {"Ge": 23.0, "Se": 17.0, "Te": 60.0}, "method": "One cell of this glass, which learned potentials quenched from the melt and DFT then relaxed. One cell's values scatter about the glass's. The melts were cooled under a load, which was chosen to bring six trial glasses near their measured densities. So fast a quench leaves more disorder than a real glass has, and the composition may really crystallise or unmix. VASP then calculated the cells in r²SCAN+rVV10 at one k-point, without spin. A cell counts as relaxed if no force is over 0.15 eV/Å. A learned potential proposes how the ions follow a strain or a field, and directions in which it slides are pinned. That can leave one cell's modulus a fifth too high. The moduli are Voigt's averages, an upper bound. Neighbours are counted within 0.4 Å of the sum of their covalent radii but not across four-membered rings, and their means are over the atoms. The mean bond length averages each kind of bond's median. The formation energy is from the elements' crystals and molecules, whose runs had their own cutoff and k-meshes, with no correction. The electrons' responses are plain r²SCAN's. The spectrum is of independent electrons on a finer mesh, with the empty bands raised by HSE06's shift. Tauc's line is fitted where α is 100,000 to 400,000 per cm. The index is at 1550 nm, from that spectrum alone. The index leaves out the defects' absorption, below the Tauc gap or under 0.25 eV in r²SCAN. A nearly gapless cell's index can be a fifth from the others'.", "check_against_measurements": {"summary": "Against measurements on chalcogenide films and glasses, this method's mean error, and its root-mean-square error in a change, were: density 3% low and 4% (32 cases, and 1 with no value); Young's modulus 14% low and 20% (32 cases); index 7% high and 11% (18 cases); dielectric constant κ 4% high and 24% (8 cases, and 2 with no value); Tauc gap 22% low and 29% (27 cases). Over amorphous materials of all sorts, they were 1% high and 2% for 50 bond lengths, and 1% high and 13% for 53 coordination numbers. Between like materials the Tauc gap did no better than predicting no change. There were too few cases to judge dielectric constant κ. No formation energy or thermal conductivity was compared.", "properties": {"density": {"bar": "met", "least_change_taken_as_resolved": "10%"}, "Young's modulus": {"bar": "missed, with an error in a change of 20%, against a bar of 13% and 44% for predicting no change", "least_change_taken_as_resolved": "22%"}, "refractive index": {"bar": "missed, with an error in a change of 11%, against a bar of 3.5% and 22% for predicting no change", "least_change_taken_as_resolved": "13%"}, "mean bond length": {"bar": "missed, with an error in a change of 2.7% among films, against a bar of 2% and 22% for predicting no change", "least_change_taken_as_resolved": "4%"}, "mean coordination number": {"bar": "missed, with an error in a change of 13% (15% among films), against a bar of 10% and 69% for predicting no change", "least_change_taken_as_resolved": "17%"}}, "failed": {"Tauc gap, between like materials": "an error in a change of 29%, against a bar of 9% and 24% for predicting no change"}}, "atoms_in_the_cell": {"Ge": 23, "Se": 17, "Te": 60}, "density_g_per_cm3": 5.207, "youngs_modulus_gpa": 18.943, "mean_coordination": 2.56, "mean_bond_length_angstrom": 2.631, "formation_energy_ev_per_atom": 0.01, "static_dielectric_constant": 23.564, "refractive_index": 3.889, "tauc_gap_ev": 0.721, "bulk_modulus_gpa": 15.843, "shear_modulus_gpa": 7.282, "electronic_dielectric_constant": 13.444, "hse06_gap_between_levels_at_gamma_ev": 0.767, "failures": [], "structure_from_the_learned_potential": {"cubic_cell_side_angstrom": 14.966, "positions_angstrom": {"Ge": [[2.386, 11.845, 10.5], [2.309, 10.409, 13.89], [12.369, 10.848, 9.674], [10.854, 11.375, 6.176], [4.509, 10.768, 7.677], [2.03, 14.407, 12.498], [7.975, 14.503, 10.511], [14.937, 5.969, 8.395], [8.449, 5.297, 12.146], [3.996, 5.036, 10.307], [5.733, 7.491, 8.482], [1.681, 3.247, 12.871], [7.379, 8.947, 14.811], [6.536, 2.747, 9.387], [5.174, 12.294, 12.582], [13.499, 1.691, 13.619], [7.449, 12.102, 5.778], [1.843, 0.895, 1.038], [13.267, 11.926, 6.106], [7.318, 5.271, 6.127], [8.971, 11.573, 12.156], [10.142, 6.87, 1.805], [7.932, 14.489, 3.037]], "Se": [[6.856, 12.441, 3.473], [0.469, 12.78, 11.438], [3.947, 13.624, 10.74], [7.728, 12.17, 10.224], [8.501, 3.331, 10.548], [3.212, 9.92, 11.734], [4.573, 2.785, 10.776], [5.608, 12.826, 7.117], [14.685, 3.698, 14.124], [9.421, 13.292, 6.484], [5.753, 9.78, 9.397], [11.288, 12.857, 1.017], [1.791, 7.451, 8.451], [2.23, 11.345, 8.203], [6.683, 0.454, 8.769], [5.732, 6.527, 10.771], [3.123, 12.628, 14.27]], "Te": [[13.357, 2.162, 2.504], [5.814, 10.85, 0.483], [12.767, 6.958, 7.346], [9.528, 4.296, 5.103], [10.321, 1.952, 8.393], [9.8, 9.202, 0.705], [4.1, 0.786, 4.126], [3.354, 11.312, 4.251], [10.138, 7.309, 11.076], [4.214, 4.64, 3.62], [11.88, 0.991, 6.253], [11.563, 11.727, 12.028], [1.253, 1.759, 10.724], [11.041, 4.463, 12.725], [0.753, 3.871, 7.002], [14.113, 5.306, 10.788], [14.732, 10.347, 14.439], [1.678, 6.536, 0.827], [12.87, 3.62, 6.429], [2.939, 14.788, 6.447], [10.572, 14.893, 10.227], [7.852, 9.592, 5.929], [12.898, 4.603, 3.598], [13.455, 8.064, 3.341], [2.051, 6.403, 3.514], [4.226, 9.113, 5.721], [8.705, 13.33, 14.135], [11.027, 2.102, 14.275], [6.597, 0.947, 1.323], [14.788, 14.678, 14.83], [3.334, 13.963, 2.115], [14.123, 8.257, 12.724], [6.096, 6.724, 0.295], [3.496, 2.163, 14.408], [14.486, 9.357, 10.241], [1.108, 2.203, 3.144], [0.236, 0.381, 6.374], [2.119, 5.686, 11.997], [10.039, 10.239, 3.983], [12.664, 6.456, 1.102], [8.49, 5.214, 0.604], [6.748, 14.853, 12.832], [13.513, 1.263, 11.035], [7.965, 1.101, 5.089], [13.664, 12.821, 8.502], [1.034, 10.094, 3.406], [3.618, 8.811, 0.615], [14.274, 13.598, 4.395], [5.633, 3.403, 6.959], [9.963, 7.044, 4.467], [8.306, 6.664, 8.016], [11.57, 5.418, 9.494], [7.835, 9.188, 12.234], [12.484, 10.815, 2.394], [7.902, 2.971, 2.936], [10.551, 14.564, 2.725], [10.408, 9.848, 8.236], [6.217, 6.492, 4.093], [14.702, 9.69, 5.838], [3.369, 5.453, 7.718]]}}, "structure_relaxed_by_dft": {"cubic_cell_side_angstrom": 15.041, "positions_angstrom": {"Ge": [[2.399, 11.917, 10.551], [2.311, 10.453, 13.949], [12.334, 10.779, 9.682], [10.867, 11.256, 6.049], [4.577, 11.031, 7.821], [2.129, 14.52, 12.517], [8.049, 14.632, 10.721], [15.025, 5.951, 8.501], [8.5, 5.37, 12.292], [4.089, 5.125, 10.349], [5.689, 7.726, 8.572], [1.708, 3.305, 12.983], [7.316, 8.972, 14.851], [6.658, 2.811, 9.523], [5.217, 12.251, 12.625], [13.577, 1.726, 13.645], [7.392, 12.214, 5.676], [1.815, 0.903, 1.027], [13.297, 11.848, 6.071], [7.336, 5.366, 6.281], [9.054, 11.621, 12.21], [10.131, 6.903, 1.824], [8.058, 14.649, 2.925]], "Se": [[6.932, 12.606, 3.366], [0.509, 12.971, 11.41], [4.044, 13.624, 10.734], [7.936, 12.321, 10.238], [8.631, 3.512, 10.569], [3.105, 9.924, 11.75], [4.757, 2.945, 10.989], [5.694, 13.043, 7.136], [14.796, 3.69, 14.288], [9.437, 13.175, 6.456], [5.808, 10.012, 9.517], [11.414, 12.77, 0.839], [1.864, 7.405, 8.476], [2.248, 11.408, 8.224], [6.778, 0.505, 8.959], [5.635, 6.796, 10.89], [3.173, 12.662, 14.259]], "Te": [[13.293, 2.124, 2.549], [5.831, 10.902, 0.515], [12.836, 6.999, 7.558], [9.584, 4.486, 5.27], [10.429, 1.971, 8.492], [9.788, 9.15, 0.549], [4.073, 0.77, 4.133], [3.397, 11.468, 4.205], [10.09, 7.466, 11.277], [4.42, 4.48, 3.461], [11.958, 1.065, 6.308], [11.645, 11.565, 12.086], [1.296, 1.828, 10.826], [11.112, 4.65, 12.942], [0.665, 3.82, 7.123], [14.258, 5.415, 10.965], [14.781, 10.51, 14.406], [1.699, 6.494, 0.745], [12.876, 3.706, 6.498], [2.876, 14.765, 6.423], [10.636, 0.086, 10.493], [7.261, 9.589, 5.541], [12.926, 4.63, 3.604], [13.577, 8.031, 3.385], [2.057, 5.925, 3.396], [4.454, 9.338, 5.782], [8.869, 13.384, 14.194], [11.088, 2.151, 14.288], [6.562, 1.157, 1.429], [14.892, 14.732, 14.749], [3.378, 14.051, 2.069], [14.25, 8.309, 12.76], [6.042, 6.77, 0.413], [3.527, 2.212, 14.491], [14.536, 9.447, 10.268], [0.902, 1.852, 3.286], [0.189, 0.32, 6.421], [2.213, 5.72, 12.077], [10.08, 10.323, 3.685], [12.658, 6.442, 1.126], [8.452, 5.252, 0.631], [6.708, 14.777, 13.012], [13.59, 1.483, 11.045], [8.197, 1.059, 5.059], [13.602, 12.752, 8.471], [1.239, 9.897, 3.469], [3.584, 8.837, 0.641], [14.315, 13.588, 4.448], [5.797, 3.355, 7.071], [9.99, 7.259, 4.483], [8.232, 6.805, 8.18], [11.65, 5.485, 9.804], [7.778, 9.268, 12.235], [12.559, 10.591, 2.35], [7.967, 3.084, 3.075], [10.674, 14.524, 2.504], [10.454, 9.714, 8.144], [6.153, 6.505, 4.222], [14.797, 9.636, 5.851], [3.444, 5.419, 7.777]]}}, "run_times": ["melt and quench on a learned NEP in LAMMPS, and an anneal on PET-MAD-S 1.6, 6 runs (100 atoms): 1,023 to 1,561 s each on 4 vCPUs (AMD EPYC).", "r²SCAN+rVV10 relaxation in VASP, 6 runs (100 atoms): 924 to 3,063 s each on 16 vCPUs (AMD EPYC, Intel Xeon).", "r²SCAN response to a field in VASP, 2 runs (100 atoms): 3,524 to 11,043 s each on 16 vCPUs (AMD EPYC).", "r²SCAN+rVV10 force constants in VASP, 2 runs (100 atoms): 782 to 824 s each on 16 vCPUs (AMD EPYC).", "r²SCAN+rVV10 elastic constants in VASP, 6 runs (100 atoms): 967 to 1,757 s each on 16 vCPUs (AMD EPYC, Intel Xeon).", "HSE06 levels in VASP, 4 runs (100 atoms): 238 to 324 s each on 16 vCPUs (AMD EPYC).", "r²SCAN optical spectrum in VASP, 4 runs (100 atoms): 603 to 1,152 s each on 16 vCPUs (AMD EPYC).", "r²SCAN response to a field in VASP, with no result, 2 runs: 134 to 8,214 s each on 16 vCPUs (AMD EPYC)."]}